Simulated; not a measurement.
{"property": "capture of carriers at a defect's level", "host": "monoclinic HfO₂", "formula": "HfO2", "space_group": "P2_1/c", "defect": "Lu on a site of Hf next to Si on a site of Hf", "symbol": "Lu_Hf–Si_Hf", "level": "(0/-1)", "method": "Every value is calculated by DFT, and not measured, in our plane-wave PAW DFT code. Each is under its method's name: the screened hybrid HSE06; DD-r²SCAN, which is r²SCAN with a share of 1/ε∞ = 0.22 of unscreened exact exchange; the middle-range hybrid HISS; or plain r²SCAN, whose gap is too narrow. The cell has 144 sites, on r²SCAN's lattice, with one mean-value k-point and smooth cutoffs centred on 510 eV (HSE06 and HISS) and 540 eV (DD-r²SCAN and r²SCAN). Each charge's start came from a search of many sites, shapes and spins in r²SCAN and HSE06, on an earlier build. HSE06 relaxed those starts. To find two states that a downhill path joins, one charge's structure is then given the other charge and relaxed. Each method relaxed both states at those spins, and followed each along the line through the minima, with closed shells kept unpolarised. Lower electronic states were searched for at both minima's structures, and not at the other points. The points take a looser SCF tolerance than the default, which moved a test's energy by under 0.2 meV. Where the carrier leaves its orbital on the defect, the difference of the two curves is extended as a straight line. Levels have Kumagai and Oba's correction (Phys. Rev. B 89, 195205), and count from that method's own band edges. The ions beyond the cell are added, as a second vibration that a point charge displaces, to the relaxation energies, Huang–Rhys factors, light, barriers and cross-sections. Cross-sections follow Alkauskas, Yan and Van de Walle (Phys. Rev. B 90, 075202), on each method's anharmonic curves. All take HSE06's electron–phonon coupling with the bands within 26 meV of the edge, uncorrected for the cell's charge, and a point charge's Sommerfeld factor at HSE06's harmonic mean mass. That analysis is by our own code. There is no spin–orbit coupling, dispersion term, vibrational entropy or narrowing of the gap by vibrations.", "lab_check": {"result": "This kind missed most of the marks that were set before it was compared with measurements. Only its levels passed. The figures are HSE06's, mostly for Si, Ge and GaN, and no gate oxide or silicon nitride was checked.", "levels": "Passed in HSE06 and DD-r²SCAN, and missed in the other two. 55 of 57 were found, and missed by 0.13 eV on average (10% of the gap), and by up to 0.67. DD-r²SCAN's missed by 0.13, HISS's by 0.18 and r²SCAN's by 0.28. Differences within a host missed by 0.14 eV, which is 90% of their mean size, though those over 0.2 eV had the right sign in 93% of pairs. The only three in oxides (Ga₂O₃ and ZnO) were all about 0.4 eV too shallow (34 to 71% of their depth). HSE06's gaps of GaN and AlN are 8% too narrow, and the other hybrids' 5 to 16% too wide. Oxides' gaps may be further off.", "relaxation_energies": "Missed. 20 were too large by 0.17 eV on average (53% of the measured mean), as an offset and not a factor, and the other hybrids' were larger still. In GaN about 0.07 eV of that comes from how the measured ones are defined. Changes within a host were good to 28%, and those over 0.1 eV had the right sign in 96% of pairs. Ten phonon energies were 37% too low, largely as they leave out the ions beyond the cell.", "light": "Missed. All 16 energies were too low, by 0.45 eV on average (17%; DD-r²SCAN's missed by 12% and HISS's by 11%) and by up to 1.3 in ZnO, though changes over 0.2 eV within a host all had the right sign. Ten widths in GaN were within 11% on average, but their order was unreliable.", "cross_sections": "Missed badly. 30 of 44 got a value. The 16 that release under three times their relaxation energy were off by a median factor of 10, and by up to 10⁵. The other 14 were off by a median factor of about 6,000, and by up to 10¹⁰ or more, nearly all too low, as were all 7 at attractive centres.", "barriers": "Missed. The cross-sections' own had a value for only 11, which missed by 0.02 eV on average, or as much as their size. Of the 16 classical barriers on the curves, 8 were under 0.1 eV, and the rest were 0.12 to 2.3 eV. So a high barrier or a small cross-section here doesn't show that the real capture is slow."}, "known_error": "A random sample, of 69 levels of 25 defects, was repeated in HSE06 in a cell about twice as large, at one k-point. In gaps over 2 eV the levels moved by 0.3% of the gap on average, the relaxation energies by 1.5% of their mean and the barriers by 5% of theirs. In narrower gaps those were 1.3%, 7% and 27%, the last mostly in a few cases. Cross-sections typically moved under twofold, but at worst by over 10⁵ (in Ge). By the later, fuller set of those repeats, about one in nine distances between the minima, and one in seven Huang–Rhys factors, moved by 10% or more. Searching 26 crossings in all coordinates changed their barriers by about 20% of their mean, and lowered 5 by over 0.1 eV. In a small cell, VASP's HSE06 repeated 172 sums of the two relaxation energies to 0.3% of their mean in the wider gaps, and to 0.5% in the narrower. In one more it ended in another electronic state, and was 55% higher. A barrier that rests on an extended curve is rough. Searching 61 defects again, with three times the random moves, found a lower state at 7 of their 183 stable charges (4%).", "definitions": "Q is the mass-weighted distance along the straight line from the higher charge's minimum (x = 0) to the lower's (x = 1). A charge's relaxation energy is its energy at the other's structure above its own minimum. Its phonon energy is from the cell's curvature along Q about that minimum, and its Huang–Rhys factor counts the phonons in its relaxation. A barrier on the curves is the least classical energy at which the two states meet, with the carrier at its band's edge. Tunnelling or a crossing off the line can make a real activation energy far lower, and a repulsive centre's field adds to it. Marcus's is (released − λ)²/4λ, for the mean relaxation energy λ, where the two are within twofold. A capture is inverted if it releases more than the final charge's relaxation energy. Light's energies are vertical ones, between the level and that band's edge. They're given where they lie in the gap and both charges keep the carrier on the defect, and don't show that it glows. A width is at half height, for a Gaussian. It takes one vibration along the line for all those in the cell, and so is narrower than they would give wherever soft and stiff ones both take part. A cross-section is for direct capture by many phonons alone, into one final structure, and is the coefficient over √(3kT/m), with the density-of-states mass. It leaves out capture through excited or hydrogen-like states, other vibrations, Auger capture and light, so a real one can be far larger. The carrier is taken to be in its band, though many oxides trap holes by themselves. A host's atom between the sites, with an empty site beside it, has sometimes just swung aside by about 1 Å, with its bonds whole. A small v is a vacancy.", "notes_with_values_in_HSE06_unless_they_name_another_method": ["In this host HSE06 traps a hole with no defect, about 0.11 eV from its band's edge. So a defect binds one only by as much as its level is deeper than that.", "Some of these results are doubtful; see the notes after them."], "band_gap_eV": {"HSE06": 5.72, "DD-r²SCAN": 6.58, "HISS": 6.58, "r²SCAN": 4.59}, "level_above_valence_band_eV": {"HSE06": 0.84, "DD-r²SCAN": 1.28, "HISS": 1.26, "r²SCAN": 0.23}, "distance_between_the_minima_u½Å": {"HSE06": 3.43, "DD-r²SCAN": 3.42, "HISS": 3.46, "r²SCAN": 3.02}, "longest_move_of_an_atom_Å": {"HSE06": 0.31, "DD-r²SCAN": 0.29, "HISS": 0.29, "r²SCAN": 0.26}, "part_of_each_relaxation_energy_from_ions_beyond_the_cell_eV": 0.28, "states": [{"charge": 0, "net_spin_μB": 1, "structure_in_HSE06": "One Si lies 0.57 Å from a 7-fold site of Hf, with 4 O at 1.62 to 1.68 Å. One Lu lies on a 7-fold site of Hf, with 7 O at 2.12 to 2.32 Å. Those two atoms are 2.97 Å apart. Of the host's other atoms, these have drawn apart: Hf–O from 2.24 to 3.07 Å.", "relaxation_is_a_rough_one_from_an_extended_curve_in": "HSE06, DD-r²SCAN, HISS and r²SCAN", "relaxation_energy_eV": {"HSE06": 1.31, "DD-r²SCAN": 1.25, "HISS": 1.38, "r²SCAN": 0.77}, "phonon_energy_meV": {"HSE06": 27, "DD-r²SCAN": 28, "HISS": 28, "r²SCAN": 24}, "Huang_Rhys_factor": {"HSE06": 41.0, "DD-r²SCAN": 38.0, "HISS": 42.0, "r²SCAN": 24.0}}, {"charge": -1, "net_spin_μB": 0, "structure_in_HSE06": "One Si lies 0.54 Å from a 7-fold site of Hf, with 4 O at 1.63 to 1.70 Å. One Lu lies on a 7-fold site of Hf, with 7 O at 2.12 to 2.32 Å. Those two atoms are 3.00 Å apart.", "relaxation_energy_eV": {"HSE06": 1.67, "DD-r²SCAN": 1.65, "HISS": 1.7, "r²SCAN": 1.28}, "phonon_energy_meV": {"HSE06": 31, "DD-r²SCAN": 31, "HISS": 32, "r²SCAN": 31}, "Huang_Rhys_factor": {"HSE06": 48.0, "DD-r²SCAN": 47.0, "HISS": 48.0, "r²SCAN": 36.0}}], "electron_capture": {"reaction": "Lu_Hf–Si_Hf(0) + e⁻ → Lu_Hf–Si_Hf(-1)", "centre": "neutral", "energy_released_eV": {"HSE06": 4.88, "DD-r²SCAN": 5.3, "HISS": 5.32, "r²SCAN": 4.36}, "Marcus's_barrier_eV": {"HSE06": 1.92, "DD-r²SCAN": "over 2.5", "HISS": 2.32, "r²SCAN": "over 2.5"}, "emitted_light_eV": {"HSE06": 3.21, "DD-r²SCAN": 3.65, "HISS": 3.61, "r²SCAN": 3.07}, "its_width_at_0_K_eV": {"HSE06": 0.64, "DD-r²SCAN": 0.63, "HISS": 0.64, "r²SCAN": 0.59}, "direct_multiphonon_cross_section_at_300_K_cm²": {"HSE06": "under 1e-24", "DD-r²SCAN": "under 1e-24", "HISS": "under 1e-24", "r²SCAN": "under 1e-24"}, "in_HSE06": {"coupling_eV_per_u½Å": 0.0051, "coupling_taken_at": "Lu_Hf–Si_Hf(0)", "Sommerfeld_factor_at_300_K": 1.0}}, "hole_capture": {"reaction": "Lu_Hf–Si_Hf(-1) + h⁺ → Lu_Hf–Si_Hf(0)", "centre": "attractive", "energy_released_eV": {"HSE06": 0.84, "DD-r²SCAN": 1.28, "HISS": 1.26, "r²SCAN": 0.23}, "barrier_rests_on_an_extended_curve_in": "HSE06, DD-r²SCAN, HISS and r²SCAN", "barrier_on_the_curves_eV": {"HSE06": 0.05, "DD-r²SCAN": 0.0, "HISS": 0.0}, "Marcus's_barrier_eV": {"HSE06": 0.07, "DD-r²SCAN": 0.0, "HISS": 0.01, "r²SCAN": 0.16}, "absorbed_light_that_frees_the_carrier_eV": {"HSE06": 2.51, "DD-r²SCAN": 2.93, "HISS": 2.96, "r²SCAN": 1.51}, "doubts_on_the_cross_section": "A value over 1.4e-14 cm² passes what s-wave scattering allows at 300 K, so it only shows that the capture is very fast.", "direct_multiphonon_cross_section_at_300_K_cm²": {"HSE06": 6.7e-14, "DD-r²SCAN": 4e-13, "HISS": 3.4e-13, "r²SCAN": 6.4e-15}, "its_range_among_the_hybrids_in_decades": 0.8, "in_HSE06": {"coupling_eV_per_u½Å": 0.025, "coupling_taken_at": "Lu_Hf–Si_Hf(0)", "Sommerfeld_factor_at_300_K": 15.0, "coefficient_at_300_K_cm³_per_s": 4.4e-07, "cross_section_cm²": {"150 K": 9e-14, "450 K": 5.5e-14}, "its_activation_energy_near_300_K_eV": -0.01}}, "agreement_between_methods": {"the_level_lies": {"in the gap's lower half": "HSE06, DD-r²SCAN, HISS and r²SCAN"}, "the_lower_barrier_on_the_curves_is": {"the hole's": "HSE06, DD-r²SCAN, HISS and r²SCAN"}, "the_electron's_capture_is": {"inverted": "HSE06, DD-r²SCAN, HISS and r²SCAN"}, "the_hole's_capture_is": {"not inverted": "HSE06, HISS and r²SCAN", "inverted": "DD-r²SCAN"}, "range_of_λ_among_the_hybrids_as_percent_of_its_mean": 6}, "atoms_in_HSE06": {"orbital_that_takes_the_carrier": "By Löwdin's projections at x = 0.5 and one k-point, which can make like atoms differ, it has 51% on O10 (mostly p), 24% on O4 (mostly p) and 6% on O12 (mostly p), and 10% on the half of the atoms that is furthest from the defect.", "bonds_and_near_distances_that_change_most_Å_from_0_to_-1": ["O4–O10 2.16 → 2.55", "Hf5–O4 3.074 → 2.754", "Hf3–O4 2.612 → 2.363", "Hf1–O10 2.193 → 2.060", "Hf2–O10 2.209 → 2.105", "Hf4–O11 2.095 → 2.168", "Hf3–O13 2.030 → 2.084"], "columns": "atom | place at x = 0, in Å from the defect's middle | move to x = 1, in Å | moments at x = 0 and 1, in μB | Bader charges likewise", "nearest_atoms": ["Si1 | -0.94 0.23 -1.12 | -0.04 -0.13 -0.06 | 0.01 0.00 | 3.29 3.28", "Lu1 | 0.94 -0.23 1.12 | -0.02 0.01 -0.01 | 0.00 0.00 | 2.24 2.24", "O1 | 0.25 -0.85 -0.95 | 0.02 -0.04 0.02 | 0.01 0.00 | -1.55 -1.55", "O2 | -0.37 1.58 -1.86 | 0.00 -0.11 -0.04 | 0.00 0.00 | -1.55 -1.55", "O3 | -0.98 0.77 0.45 | -0.04 -0.05 -0.06 | 0.00 0.00 | -1.55 -1.54", "O5 | -0.26 -1.82 1.84 | -0.01 0.02 0.02 | 0.00 0.00 | -1.37 -1.37", "O6 | 1.66 1.29 2.54 | 0.00 0.00 0.00 | 0.00 0.00 | -1.41 -1.41", "O7 | 2.55 -1.41 0.07 | 0.01 0.00 0.01 | 0.00 0.00 | -1.41 -1.41", "O8 | 2.12 -1.33 2.77 | 0.00 0.01 0.01 | 0.00 0.00 | -1.41 -1.42", "O9 | 2.07 1.35 -0.14 | 0.00 -0.01 0.00 | 0.00 0.00 | -1.41 -1.41", "O10 | -2.81 1.36 -2.86 | 0.01 0.10 -0.05 | 0.56 0.00 | -1.00 -1.36", "Hf1 | -1.07 2.36 -3.74 | -0.06 -0.03 0.01 | 0.01 0.00 | 2.78 2.77", "Hf2 | -3.77 2.78 -1.46 | 0.04 -0.04 -0.06 | 0.01 0.00 | 2.76 2.77", "Hf3 | -3.75 -2.39 -1.42 | 0.06 0.05 -0.01 | 0.00 0.00 | 2.77 2.77", "Hf4 | -3.33 -0.20 -4.17 | 0.04 0.06 0.08 | 0.00 0.00 | 2.77 2.77", "Hf5 | -0.98 -2.91 -3.74 | -0.03 0.04 0.03 | 0.00 0.00 | 2.73 2.74", "O11 | -4.03 -0.90 -6.02 | 0.01 0.01 0.03 | 0.00 0.00 | -1.36 -1.36", "O12 | -4.48 3.41 -3.42 | -0.08 0.10 0.02 | 0.04 0.00 | -1.35 -1.36", "O13 | -5.43 -3.47 -1.76 | 0.03 0.01 -0.01 | 0.00 0.00 | -1.35 -1.36"]}, "curves_in_HSE06": {"columns": "x | Q in u½Å | the cell's energy in eV above its own minimum, of Lu_Hf–Si_Hf(0) | of Lu_Hf–Si_Hf(-1). Brackets mark a point that the curve leaves out, as one charge's electrons are changing their state there or before it, and a dash one that wasn't obtained.", "points": ["-1.38 | -4.72 | 2.625 | (8.006)", "-1.05 | -3.60 | 1.427 | 6.048", "-0.72 | -2.46 | 0.624 | 4.207", "-0.38 | -1.29 | 0.161 | 2.660", "0.00 | 0.00 | 0.000 | 1.386", "0.25 | 0.86 | 0.063 | 0.774", "0.50 | 1.72 | 0.239 | 0.343", "0.75 | 2.57 | (0.493) | 0.086", "1.00 | 3.43 | (0.688) | 0.000", "1.32 | 4.53 | (0.844) | 0.141", "1.66 | 5.69 | (1.291) | 0.604", "2.00 | 6.85 | (2.070) | 1.407", "2.35 | 8.05 | – | 2.610"]}, "host_crystal": {"primitive_cell_Å": ["5.1136 0.0000 -0.0068", "0.0000 5.1816 0.0000", "-0.8647 0.0000 5.2237"], "supercell_matrix": [[-1, 2, -1], [1, 2, 1], [2, -1, -1]], "nearest_image_Å": 12.4, "means_over_directions_in_r²SCAN": {"optical_permittivity": 4.55, "static_permittivity": 17.6, "mean_longitudinal_optical_phonon_meV": 83}, "masses_of_one_band_and_valley_in_HSE06": {"electron": {"density_of_states": 1.6, "harmonic_mean": 1.3}, "hole": {"density_of_states": 3.1, "harmonic_mean": 2.7}}}, "notes_on_the_results": {"notes_with_values_in_HSE06_unless_they_name_another_method": ["This Lu_Hf–Si_Hf(0) lies 0.16 eV above the lowest that was found at that charge, and so is metastable. The level between the two charges' lowest states is at 1.00 eV from the valence band's edge.", "The search for starts, in HSE06 or r²SCAN, met a state well under its own lowest Lu_Hf–Si_Hf(0), at this charge or another, in which the host had rearranged further or another defect had formed. That state wasn't taken as a start."]}, "run_times": ["HSE06 relaxation and search for lower electronic states in our DFT code, 4 runs (144 atoms): 30 to 47 s each on one H100.", "HSE06 in our DFT code: both charges' relaxations, the points of both curves, and the searches for lower electronic states (144 atoms): 279 s on one H100.", "HSE06 relaxation of the perfect supercell, and band edges in the primitive cell, in our DFT code (144 atoms): 19 s on one H200.", "HSE06 electron–phonon couplings with the band edges in our DFT code (144 atoms): 124 s on one H100.", "DD-r²SCAN in our DFT code: both charges' relaxations, the points of both curves, and the searches for lower electronic states (144 atoms): 308 s on one H100.", "DD-r²SCAN relaxation of the perfect supercell, and band edges in the primitive cell, in our DFT code (144 atoms): 17 s on one H200.", "HISS in our DFT code: both charges' relaxations, the points of both curves, and the searches for lower electronic states (144 atoms): 350 s on one H100.", "HISS relaxation of the perfect supercell, and band edges in the primitive cell, in our DFT code (144 atoms): 49 s on one H200.", "r²SCAN in our DFT code: both charges' relaxations, the points of both curves, and the searches for lower electronic states (144 atoms): 1,175 s on 32 vCPUs (Intel Xeon 6975P-C).", "r²SCAN relaxation of the perfect supercell, and band edges in the primitive cell, in our DFT code (144 atoms): 20 s on 32 vCPUs (AMD EPYC)."]}